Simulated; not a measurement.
{"formula": "CsBiMgF6", "space_group": "Imma", "property": "Bader charges", "method": {"name": "r²SCAN, with Bader's analysis of the density", "program": "our DFT code", "known_error": "In our tests on over 100 crystals, our DFT code's and VASP's mean charges of an element differed by 0.01 e in the median, and by about 0.3 e at most, in perchlorates, where our DFT code's match a calculation with all the electrons."}, "notes": ["Sites are numbered by element in the order of the structure's list, and are given only where an element's atoms differ by 0.05 e or more.", "A Bader charge is not an oxidation state: in a salt it's usually smaller, and in an alloy it also counts how the atoms share the space.", "Our own script averages the atoms' charges, and gives any maximum of the density on a bond between two like atoms of a non-metal or metalloid to those atoms.", "The values leave out spin–orbit coupling.", "The remaining notes are on the crystal's structure and ground state.", "Without spin–orbit coupling, the gap in r²SCAN of a compound of Pb, Bi or Po can be far wider than the real one, as it is in PbTe and Bi₂Te₃.", "With spin–orbit coupling a gap in r²SCAN is usually too narrow, so it needn't be nearer the real one than the gap without."], "structure": {"cell": {"a": 7.636, "b": 8.142, "c": 10.594}, "sites": [["Cs", "4e", 0, 0.25, 0.5748], ["Bi", "4a", 0, 0, 0], ["Mg", "4c", 0.25, 0.25, 0.25], ["F", "4e", 0, 0.25, 0.2601], ["F", "4e", 0, 0.25, 0.8975], ["F", "16j", 0.2348, 0.0765, 0.116]], "relaxed_in": "r²SCAN", "starting_structure": "a calculated one from the Alexandria database"}, "values": {"mean_charges_e": {"Cs": 0.94, "Bi": 2.25, "Mg": 1.79, "F": -0.83}, "charges_of_unlike_sites_e": {"F1": -0.89, "F2": -0.78, "F3": -0.83}, "mean_basin_volumes_Å3": {"Cs": 38.3, "Bi": 17.8, "Mg": 4.4, "F": 16.5}}, "ground_state": {"method": "r²SCAN", "program": "our DFT code", "energy_above_hull_meV_per_atom": 38, "magnetic_order": "none"}, "notes_on_the_results": {"notes": ["The basins leave out 3% of the cell, where the density is under 0.001 electrons per bohr³."]}, "run_times": {"this_property": ["Our DFT code, r²SCAN single point with Bader charges (18 atoms, 5×5×5 k-mesh): 43 s on 4 vCPUs (Intel Xeon)."]}}